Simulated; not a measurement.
{"formula": "CuSbS2", "space_group": "Pnma", "property": "relaxed structure and ground state", "method": {"name": "r²SCAN", "program": "dft", "spin_orbit_shift_from": {"band gap": "r²SCAN+SOC", "formation energy": "r²SCAN+SOC"}, "in_general": "The crystal is relaxed with density functional theory in a plane-wave PAW code, using r²SCAN, a meta-GGA functional, with spin. DFT starts from a learned potential's guess (PET-MAD or PET-OMat) where that lies near the starting structure, and from the starting structure too where the guess goes far. A few collinear magnetic orders are tried wherever a moment survives, and the relaxation keeps the starting symmetry unless such an order lowers it. All this is at 0 K, for perfectly ordered crystals, without zero-point energy, spin–orbit coupling, a Hubbard U or long-range dispersion forces."}, "structure": {"cell": {"a": 6.083, "b": 3.791, "c": 14.562}, "sites": [["Cu", "4c", 0.2468, 0.25, 0.1737], ["Sb", "4c", 0.27, 0.25, 0.9338], ["S", "4c", 0.1219, 0.25, 0.3219], ["S", "4c", 0.3772, 0.25, 0.5998]], "relaxed_in": "r²SCAN", "starting_structure": "a measured one from the Crystallography Open Database", "before_relaxation": {"space_group": "Pnma", "cell": {"a": 6.016, "b": 3.797, "c": 14.499}, "sites": [["Cu", "4c", 0.2463, 0.25, 0.1721], ["Sb", "4c", 0.2755, 0.25, 0.9364], ["S", "4c", 0.131, 0.25, 0.3213], ["S", "4c", 0.376, 0.25, 0.596]]}}, "values": {"volume_Å3_per_atom": 20.99, "density_g_per_cm3": 4.93, "formation_energy_eV_per_atom": -0.318, "cohesive_energy_eV_per_atom": 3.41, "band_gap_eV": 0.97, "least_direct_gap_eV": 0.99, "formation_energy_with_spin_orbit_eV_per_atom": -0.313, "band_gap_with_spin_orbit_eV": 0.94, "magnetic_order": "none"}, "measured": ["Measured at an unlisted temperature: a = 6.016 Å, b = 3.797 Å and c = 14.499 Å (Razmara et al., Mineralogical Magazine, 1997; COD 9009503). The relaxed volume is 1.4% larger. In the measured cell, the relaxed fractional coordinates put every atom within 0.06 Å of its measured place."], "notes_on_the_results": {"notes": ["Relaxed CuSbS₂: space group Pnma, 16 atoms in the primitive cell, 20.99 Å³ per atom, 4.93 g/cm³", "Neighbours: Cu has 4 S (1 at 2.28, 1 at 2.29 and 2 at 2.31 Å) [CuS₄ tetrahedron]. Sb has 5 S (1 at 2.44, 2 at 2.58 and 2 at 3.20 Å) [SbS₃ trigonal pyramid; 1 more S at 3.73 Å]. S1 has 2 Cu at 2.28 and 2.29 Å (111° apart) and 2 Sb at 2.58 Å. S2 has 2 Cu at 2.31 Å and 3 Sb (1 at 2.44 and 2 at 3.20 Å). The shortest Cu–Sb distance is 3.50 Å, Cu–Cu 3.77 Å and Sb–Sb 3.79 Å.", "The strongest bonds, judged by their lengths, form layers, and the shortest contact between those is Sb–S at 3.20 Å.", "Formation energy: −0.318 eV per atom, from fcc Cu (space group Fm-3m), rhombohedral Sb (space group R-3m) and orthorhombic S₈ (space group Fddd).", "Magnetism: no moments survive from a start with parallel spins.", "Band gap (r²SCAN): 0.97 eV, indirect, from Γ to a point near k = (0.19, 0, 0). At their nearest, the two edges' k-points lie 0.20 Å⁻¹ apart. The least direct gap is 0.99 eV, at a point near k = (0.14, 0, 0). Here k is in the reciprocal axes of the conventional cell.", "Band gap in r²SCAN, with spin–orbit coupling: 0.94 eV, against 0.97 eV without it. With it the least direct gap is 0.96 eV.", "In r²SCAN the coupling raises the formation energy by 0.005 eV per atom, to −0.313."]}, "run_times": {"this_calculation": ["r²SCAN single point, 3 runs (16 atoms): from 7 s (32 k-points) to 31 s (24 k-points, spin-polarised) on 4 vCPUs (AMD EPYC), summing to 55 s.", "r²SCAN relaxation, 2 runs (16 atoms): 21 s (112 k-points, 2 steps) and 49 s (56 k-points, 13 steps) on 16 vCPUs.", "r²SCAN single point with band energies (16 atoms, 80 k-points, bands at 103 k-points): 12 s on 16 vCPUs (AMD EPYC).", "r²SCAN single point with band energies, 2 runs (16 atoms, 80 k-points): 15 s (bands at 6 k-points) and 18 s (bands at 18 k-points) on 4 vCPUs (AMD EPYC).", "r²SCAN+SOC single point with band energies (16 atoms, 32 k-points, bands at 15 k-points): 56 s on 16 vCPUs (AMD EPYC).", "Together these used 43 vCPU-minutes."]}}